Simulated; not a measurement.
{"formula": "CuGeAsSe", "space_group": "R3m", "property": "phonon spectrum", "method": {"name": "harmonic phonons by finite displacements in r²SCAN", "program": "The DFT code for the forces and phonopy 4.13 for the interpolation, with our own scripts for the force constants and sums", "known_error": "In our tests on crystals that r²SCAN makes metals without moments, the entropy at 298 K was typically 2% from the measured one and at worst 13% too low (13 crystals), the highest optical frequency at Γ, without any longitudinal shift, typically 4% and at worst 14% (14), and the zone's boundary wasn't tested."}, "notes": ["The force constants are from frozen waves at 8 distinct wavevectors, on a superlattice that is at least 15 Å across.", "The electrons are smeared by 0.15 eV, which weakens any anomaly that comes from the Fermi surface.", "The sums over the modes are given whether or not the crystal survives to each temperature, and leave out anharmonicity, thermal expansion and the electrons' part.", "The k-points can move a metal's low modes far: in our tests a denser mesh raised one by half in one metal, and made a large imaginary one real in another.", "An instability that the Fermi surface causes between the calculated wavevectors could be missed, as could a weak one to a uniform strain.", "The Debye temperature is that of a Debye spectrum with the same mean frequency, and can lie far from the usual one, which rests on the sound waves.", "The dispersion's lines are in the reciprocal axes of the conventional cell, and run from Γ up to the wave that doubles the primitive cell. A point with * is interpolated, which is least sure for the lowest branches, and can make a real mode imaginary.", "Wavevectors q are in the reciprocal axes of the conventional cell.", "The remaining notes are on the crystal's structure and ground state.", "r²SCAN puts Cu's and Ag's filled d levels too high, so such a compound's gap is typically 0.6 to 1.1 eV too narrow, and can close."], "caution": "Some of these results are doubtful; see the notes after them.", "values": {"has_imaginary_modes": false, "highest_frequency_cm-1": 295, "optical_frequencies_at_gamma_cm-1": [56, 56, 150, 204, 204, 218, 242, 242, 287], "frequencies_at_zone_boundary_cm-1": {"q = (0, 0, 3/2)": [44, 44, 49, 49, 106, 124, 204, 204, 212, 244, 244, 295], "q = (0, 1/2, 1)": [51, 58, 80, 80, 160, 190, 194, 212, 212, 225, 233, 275], "q = (1/2, 0, 1/2)": [57, 85, 92, 100, 152, 171, 188, 212, 213, 225, 231, 278]}, "dispersion_cm-1": {"(ζ, 0, 0)": {"ζ = 0": [0, 0, 0, 56, 56, 150, 204, 204, 218, 242, 242, 287], "ζ = 3/8*": [53, 72, 84, 103, 141, 167, 193, 212, 214, 226, 237, 276], "ζ = 3/4": [55, 65, 73, 99, 118, 141, 202, 209, 215, 232, 242, 280], "ζ = 9/8*": [37, 56, 59, 72, 89, 137, 205, 206, 213, 240, 245, 287], "ζ = 3/2": [51, 58, 80, 80, 160, 190, 194, 212, 212, 225, 233, 275]}, "(ζ, ζ, 0)": {"ζ = 0": [0, 0, 0, 56, 56, 150, 204, 204, 218, 242, 242, 287], "ζ = 1/6*": [47, 67, 89, 101, 116, 154, 197, 209, 216, 230, 243, 273], "ζ = 1/4": [63, 82, 100, 110, 147, 167, 185, 203, 222, 225, 233, 268], "ζ = 1/3*": [73, 86, 87, 118, 162, 176, 177, 195, 224, 227, 228, 266], "ζ = 1/2": [51, 58, 80, 80, 160, 190, 194, 212, 212, 225, 233, 275]}, "(0, 0, ζ)": {"ζ = 0": [0, 0, 0, 56, 56, 150, 204, 204, 218, 242, 242, 287], "ζ = 3/8*": [15, 15, 32, 56, 56, 149, 204, 204, 217, 242, 242, 288], "ζ = 3/4*": [28, 28, 55, 55, 62, 144, 204, 204, 215, 243, 243, 291], "ζ = 9/8*": [38, 38, 52, 52, 89, 135, 204, 204, 213, 244, 244, 294], "ζ = 3/2": [44, 44, 49, 49, 106, 124, 204, 204, 212, 244, 244, 295]}}, "density_of_states": {"bin_width_cm-1": 20, "percent_of_modes": [0, 1, 7, 11, 12, 4, 3, 7, 5, 6, 17, 15, 4, 7, 1]}, "mean_frequency_cm-1": 163, "mean_frequency_by_element_cm-1": {"Cu": 137, "Ge": 179, "As": 171, "Se": 165}, "debye_temperature_of_the_mean_frequency_K": 313, "widest_gap_cm-1": 19, "branch_groups": [{"branches": 11, "range_cm-1": [0, 247], "kinetic_energy_percent": {"Cu": 27, "As": 26, "Se": 25, "Ge": 22}}, {"branches": 1, "range_cm-1": [266, 295], "kinetic_energy_percent": {"Ge": 59, "Se": 28, "As": 12}}], "zero_point_energy_meV_per_atom": 30.3, "vibrational_free_energy_meV_per_atom": {"50 K": 30, "100 K": 25, "200 K": 5, "298 K": -26, "600 K": -164, "1000 K": -407}, "vibrational_entropy_J_per_K_mol_atoms": {"50 K": 4.3, "100 K": 12.4, "200 K": 25.8, "298 K": 34.9, "600 K": 51.8, "1000 K": 64.4}, "isochoric_heat_capacity_J_per_K_mol_atoms": {"50 K": 7.7, "100 K": 15.9, "200 K": 21.9, "298 K": 23.5, "600 K": 24.6, "1000 K": 24.8}, "isochoric_specific_heat_at_298_K_J_per_g_K": 0.324, "mean_on_site_force_constant_N_per_m": {"Cu": 85, "Ge": 164, "As": 149, "Se": 150}, "rms_displacement_along_one_axis_at_298_K_Å": {"Cu": 0.118, "Ge": 0.092, "As": 0.09, "Se": 0.099}, "rms_displacement_along_one_axis_at_0_K_Å": {"Cu": 0.05, "Ge": 0.042, "As": 0.041, "Se": 0.042}, "rms_displacement_by_axis_at_298_K_Å": {"Cu": {"c": 0.111, "perpendicular to c": 0.122}, "Ge": {"c": 0.092, "perpendicular to c": 0.091}, "As": {"c": 0.089, "perpendicular to c": 0.091}, "Se": {"c": 0.092, "perpendicular to c": 0.102}}}, "structure": {"cell": {"a": 3.948, "c": 19.324}, "sites": [["Cu", "3a", 0, 0, 0], ["Ge", "3a", 0, 0, 0.4908], ["As", "3a", 0, 0, 0.8779], ["Se", "3a", 0, 0, 0.3682]], "relaxed_in": "r²SCAN", "starting_structure": "a calculated one from the Alexandria database"}, "ground_state": {"method": "r²SCAN", "program": "dft", "energy_above_hull_meV_per_atom": 0, "magnetic_order": "none"}, "notes_on_the_results": {"notes": ["The zone's boundary is listed only where a wave doubles the cell. The softest mode there has 49% of its kinetic energy on Se and 44% on Cu, and moves the atoms mostly perpendicular to c.", "It's calculated as a metal, without LO–TO splitting, so if the real crystal has a gap, the top of each band of modes may be too low."]}, "run_times": {"this_property": ["r²SCAN single point, 29 runs: from 31 s (4 atoms, 2,048 k-points) to 12 min (16 atoms, 512 k-points) on 4 vCPUs, summing to 2.3 h.", "r²SCAN single point, 18 runs: from 28 s (4 atoms, 2,048 k-points) to 3.0 min (16 atoms, 512 k-points) on 16 vCPUs, summing to 23 min.", "r²SCAN single point, 10 runs: from 4 s (8 atoms, 1,024 k-points) to 6 s (16 atoms, 512 k-points) on one H100 GPU, summing to 48 s.", "phonopy, phonon spectrum and thermal properties from given force constants (4 atoms): 2 s on 4 vCPUs (Intel Xeon).", "phonopy, phonon density of states from given force constants (4 atoms): 2 s on 4 vCPUs (AMD EPYC).", "phonopy, phonon dispersion from given force constants (4 atoms): 1 s on 4 vCPUs (Intel Xeon).", "Together these used 16 vCPU-hours and 48 s of an H100."]}}